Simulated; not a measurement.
{"formula": "Cd2SnGeP4", "space_group": "I-4", "property": "point defect", "of": {"defect": "Ge on Sn's site"}, "method": {"name": "HSE06 supercell at one k-point, with the atoms held where r²SCAN left them after a search in PBEsol, and corrected for its size", "program": "VASP 6.6.1, with our DFT code for the band gap and the permittivities, and pydefect 0.10.1 for the correction", "known_error": "This sort of defect wasn't checked systematically, but donors' levels deeper than 0.1 eV were 0.3 eV from measured ones on average, and anion vacancies' 0.5 eV."}, "notes": ["VASP then ran HSE06 on one of the defect's structures and on the perfect cell, with the atoms held. Those are the states that were stable in r²SCAN or might become so, and the hybrid hasn't tested any other charge. The valence-band top is the perfect cell's highest level, moved by r²SCAN's step from its k-point to the true top, and the gap of 1.4 eV is HSE06's by our DFT code. These values leave out spin–orbit coupling, which hardly changes the ground state's gap.", "An electron that might trap itself beside it wasn't sought. Only the nearest neighbours are listed, so longer bonds may be left out."], "structure": {"cell": {"a": 5.845, "c": 11.227}, "sites": [["Cd", "2a", 0, 0, 0], ["Cd", "2c", 0, 0.5, 0.25], ["Sn", "2b", 0, 0, 0.5], ["Ge", "2d", 0, 0.5, 0.75], ["P", "8g", 0.2293, 0.2649, 0.6309]], "relaxed_in": "r²SCAN", "starting_structure": "a calculated one from the Open Quantum Materials Database"}, "values": {"host_band_gap_eV": 1.4, "stable_charges": [0], "transition_levels": []}, "ground_state": {"method": "r²SCAN", "program": "our DFT code", "energy_above_hull_meV_per_atom": 4, "magnetic_order": "none"}, "notes_on_the_results": {"notes": ["Charges from +2 to −2 were calculated, in a supercell of 48 atoms whose images lie 10.8 Å apart. There, at one mean-value k-point, away from Γ, VASP relaxed 17 defect structures with PBEsol, and then, with r²SCAN, the best at each charge that the defect held. A relaxation stops, often at its first step in the second functional, once it is predicted to gain under 4 meV more in the first or 8 meV in the second, and that gain is counted. One that runs out of steps may have up to 50 meV left. The size correction (after Kumagai and Oba) uses a static permittivity of 13.4.", "The defect is neutral at every Fermi level, with no level found in the gap. No positive state was found to be stable in the gap. No negative state was found to be stable in the gap.", "Counting from the valence-band top, the study from r²SCAN's energies, in the same gap, has no level in the gap.", "At a charge of 0, it has 4 P at 2.37 Å, where Sn had 4 P at 2.52 Å.", "The remaining notes are on the crystal's structure and ground state.", "At its size, the gap in r²SCAN is typically 20 to 40% too narrow, by our tests, and can be under half the real one."]}, "run_times": {"this_property": ["Our DFT code, r²SCAN single point (8 atoms, 4×4×4 k-mesh): 6 s on 4 vCPUs (Intel Xeon 6975P-C).", "Our DFT code, HSE06 single point with band energies (8 atoms, 75 k-points, bands at 3 k-points): 63 s on 16 vCPUs (AMD EPYC).", "Our DFT code, r²SCAN single point with band energies (8 atoms, 5×5×5 k-mesh, bands at 4 k-points): 11 s on 4 vCPUs (AMD EPYC).", "Our DFT code, r²SCAN DFPT Γ-point phonons, permittivity and Born charges with their ground state (8 atoms, 128 k-points, further k-points of its own for the field's response): 97 s on 16 vCPUs (AMD EPYC).", "pydefect, finite-size charge corrections, 16 runs: 2 s each on 4 vCPUs (Intel Xeon), summing to 32 s.", "Its runs, timed or not, include those on the perfect crystal, and the semilocal search for the defect's structures."]}}